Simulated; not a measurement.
{"formula": "Sc4Ni2RuGa", "space_group": "R-3m", "property": "orbital make-up of the electronic states", "method": {"name": "r²SCAN, with Löwdin's projections of the states", "program": "our DFT code", "known_error": "In our tests on 61 crystals, our DFT code and VASP agreed within 0.05 eV on a centre and 1 point on a share nine times in ten, but another choice of orbitals often changes a share by 10 to 60% of itself, and typically moves a centre by 0.1 eV, or by 0.3 for an early metal's d and 0.7 for a metal's p."}, "notes": ["Our DFT code projects the states on free atoms' orbitals, made orthogonal by Löwdin's method, and our own script averages over energy, so counts and shares are approximate.", "A shell's centre is the mean energy of the middle 80% of its filled states, over all its element's atoms, and its marks are the means around their 10% and 90% points. Its count includes its share of the bonds, so a formally empty shell has one too.", "Energies are from the Fermi level, and states are counted down to −12 eV, or −17 for Sc 3d, Ga 4s and Ga 4p. A shell may have gaps between its marks, so its centre is a mean and needn't be a level. Weight in a distant band can pull a mark far out, and the centre too.", "Densities of states are of both spins, and are converged to about 5%, except beside narrow peaks and in dips. Those at the Fermi level are averaged over about 0.1 eV, so beside a steep edge they take in its tail.", "The rest of the states lies in shells that aren't named, such as most elements' outer s, or in no orbital, as between the atoms. Most metals' empty p shells aren't projected on, so their neighbours' counts and shares take in part of that weight.", "The d shell of Sc is wide enough to take in part of the neighbours' states, so its weight in the filled states and at the Fermi level can be too high."], "caution": "The crystal's structure or ground state is in some doubt; see the notes after the results.", "values": {"filled_shells": {"Sc 3d": {"electrons_per_atom": 1.9, "centre_eV": -2.05, "lower_mark_eV": -3.9, "upper_mark_eV": -0.5}, "Ni 3d": {"electrons_per_atom": 8.8, "centre_eV": -2.04, "lower_mark_eV": -2.9, "upper_mark_eV": -1.2}, "Ru 4d": {"electrons_per_atom": 7.6, "centre_eV": -2.17, "lower_mark_eV": -3.3, "upper_mark_eV": -1.2}, "Ga 4s": {"electrons_per_atom": 1.3, "centre_eV": -6.68, "lower_mark_eV": -7.8, "upper_mark_eV": -3.2}, "Ga 4p": {"electrons_per_atom": 2.8, "centre_eV": -2.33, "lower_mark_eV": -4.5, "upper_mark_eV": -0.5}}, "states_at_the_fermi_level_per_eV_per_atom": 0.5, "mean_states_per_eV_per_atom_in_ranges_from_the_fermi_level": {"−1.5 to 0 eV": 0.72, "−0.3 to 0 eV": 0.54, "0 to 0.3 eV": 0.52, "0 to 1.5 eV": 0.63}, "shares_at_the_fermi_level_percent": {"Sc 3d": 36, "Ni 3d": 29, "Ga 4p": 10, "Ru 4d": 8, "Ga 4s": 1, "the rest": 16}, "states_at_the_fermi_level_per_eV_per_atom_of_its_element": {"Sc 3d": 0.36, "Ni 3d": 0.58, "Ru 4d": 0.33, "Ga 4s": 0.043, "Ga 4p": 0.4}}, "structure": {"cell": {"a": 4.538, "c": 22.385}, "sites": [["Sc", "6c", 0, 0, 0.1207], ["Sc", "6c", 0, 0, 0.372], ["Ni", "6c", 0, 0, 0.2504], ["Ru", "3a", 0, 0, 0], ["Ga", "3b", 0, 0, 0.5]], "relaxed_in": "r²SCAN", "starting_structure": "a calculated one from the Alexandria database"}, "ground_state": {"method": "r²SCAN", "program": "our DFT code", "energy_above_hull_meV_per_atom": 31, "magnetic_order": "ferromagnetic", "kind_of_order_is_decided_in_this_method": false}, "notes_on_the_results": {"notes": ["Within 1.5 eV of the Fermi level the density of states, per eV and atom and averaged over about 0.1 eV, is highest (1.82) at the lower end of that range. Within 1.5 eV of the Fermi level it is lowest (0.35) at +1.35 eV.", "The remaining notes are on the crystal's structure and ground state.", "The magnetic order is undecided, since the lowest states are too close to rank with confidence. DFT often gives a metal weak moments that the real one lacks, so this one's may not be real."]}, "run_times": {"this_property": ["Our DFT code, r²SCAN single point with density of states (8 atoms, 9×9×9 k-mesh, 17×17×17 k-mesh for the density of states, spin-polarised): 48 s on 16 vCPUs (AMD EPYC)."]}}